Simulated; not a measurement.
{"material": "amorphous SiO₂/largely crystalline HfO₂ with an oxide layer of 75% Ba and 25% Y", "family": "dipole layers between amorphous silica and largely crystalline hafnia", "design": {"dopant": "Ba", "codopant": "Y", "share": 25}, "added_cations_1e14_per_cm2": {"Ba": 5.44, "Y": 1.81}, "method": "Learned potentials made this structure. NEP89 quenched the two films, and PET-MAD relaxed them, and then, with every mass set to 25 u, melted the middle of the stack at 5000 K, held it at 3200 K for 4.5 ps, cooled it to 1400 K in 9 ps and then to 100 K, and relaxed it. r²SCAN at 500 eV (PAW, Γ point, dipole correction) then relaxed it for up to 12 steps, towards 0.12 eV/Å. Atoms tagged 0 stayed where the potentials put them, and those tagged 2 moved as one body. The undoped stacks' and crystalline oxides' values were calculated beforehand in the DFT code, with the same PAW files. A threshold shift is the vacuum step of a blank, which is the same stack with a layer of HfO₂, less this stack's.", "check_against_measurements": "This method missed its check: for six elements, differences between mean shifts were 0.32 V off, where 0.25 was allowed and predicting no change gives 0.44. That supports a large change's direction, and not its size. The other quantities are unchecked. No measured shift was compared for Ba. Measured with Y alone, in other stacks: −0.14 V for 0.1 nm of its oxide, and −0.22 V for 0.7 nm (Zheng et al., IEEE Transactions on Electron Devices, 2022).", "limits": "There is no silicon channel, gate metal or fixed charge, and the layer was put at the interface by hand. The potentials have no explicit long-range electrostatics. PET-MAD's energies favour large dipoles more than r²SCAN's do, so it probably exaggerates differences between layers. The slab's free faces can set its gap. The melt's height is fixed by an assumed volume for each oxide, which the added thickness mostly repeats.", "note": "This is one small glass. Its step scatters from glass to glass by 0.6 to 1.2 V, depending on the layer, so only the mean of many is a prediction. A state's shares are as the DFT code divides it among the atoms, and another division would give other shares.", "zero_of_the_shifts": "The blank only adds HfO₂ to HfO₂, which should shift nothing, yet its vacuum step lies 0.26 ± 0.05 V from that of the stack with no layer, for an unknown cause. So the zero of these shifts is unsure by about that much, and those from the blank were mostly more negative than the measured ones.", "threshold_shift_of_all_cells_V": {"mean": -1.22, "standard_error": 0.086, "cells": 128, "mean_from_the_stack_with_no_layer": -0.955}, "r2SCAN": {"vacuum_step_hafnia_less_silica_eV": -0.988, "slab_gap_eV": 4.092, "highest_filled_state_shares": {"O": 0.94, "Si": 0.0, "Hf": 0.05, "Ba": 0.01, "Y": 0.0}, "lowest_empty_state_shares": {"O": 0.4, "Si": 0.02, "Hf": 0.04, "Ba": 0.54, "Y": 0.0}, "threshold_shift_V": 0.24, "largest_force_left_eV_per_angstrom": 0.112, "dopants": {"Ba": {"effective_coordination_number": 5.27, "oxygen_bond_angstrom": 2.68, "share_of_its_oxygens_on_Si": 0.52, "share_of_its_oxygens_on_Hf": 0.62}, "Y": {"effective_coordination_number": 4.98, "oxygen_bond_angstrom": 2.279, "share_of_its_oxygens_on_Si": 0.75, "share_of_its_oxygens_on_Hf": 0.42}}, "Si_O_Si_bridges": 41, "oxygens_on_one_Si": 14, "O_O_bonds": 0}, "structure_from_the_learned_potentials": {"cell_angstrom": [10.5, 10.5, 29.0], "elements": "O Si Si O Si Si O O O O O O O O Si Si O Si O O Si O Si O O O O O O O O O Si Si Si Si O Si O O O O O O O O O Si Si Si O O Si O Si Si Si O O Si O Si O O O O O O O O Si O O O O Hf O Hf Hf O O Hf O O Hf O O O O O O O O O Hf O O O O Hf Hf O Hf Hf Hf O O Hf O Hf O O Hf Hf Hf O Hf O Hf Hf O Hf O O O O O O O O O O O O Hf O O Hf O O Hf Hf O O Ba Ba O O O O O Ba Ba O O O Ba Ba O Y Y", "tags": "00111101010010011110101010000111100000111001111110000100010111100000100121211221211121122222111212121221122221222221121211111112212111122221121211111111111111111", "positions_angstrom": [[3.792, 8.636, 7.536], [7.759, 6.128, 5.803], [9.471, 0.752, 8.968], [4.76, 9.552, 12.184], [10.111, 8.963, 8.461], [8.954, 4.802, 11.516], [2.529, 9.743, 5.607], [3.847, 5.238, 9.67], [0.84, 8.974, 7.41], [9.657, 7.46, 8.826], [9.82, 1.981, 7.938], [0.315, 0.647, 5.918], [8.541, 6.067, 12.387], [5.934, 2.507, 5.512], [5.158, 8.145, 8.277], [4.834, 9.805, 10.646], [7.385, 0.923, 12.675], [3.214, 1.067, 8.948], [3.087, 4.166, 11.904], [5.305, 6.587, 7.895], [9.653, 1.25, 14.42], [7.894, 6.068, 7.414], [4.011, 5.437, 11.283], [7.062, 10.428, 5.467], [6.272, 2.917, 9.669], [6.581, 5.103, 5.355], [7.075, 1.338, 7.665], [5.059, 8.904, 5.229], [7.426, 7.683, 5.394], [5.213, 8.382, 9.86], [5.119, 2.534, 11.951], [6.031, 0.301, 10.064], [6.255, 3.523, 11.171], [0.003, 4.905, 5.942], [1.467, 10.311, 6.692], [2.9, 5.617, 5.736], [6.392, 8.9, 7.534], [5.436, 4.038, 5.82], [2.556, 1.769, 12.591], [7.756, 3.623, 11.729], [8.854, 9.964, 8.102], [0.161, 3.307, 5.788], [8.515, 2.015, 5.616], [5.611, 5.002, 11.399], [10.351, 4.183, 12.029], [8.771, 1.331, 10.295], [3.042, 2.281, 10.033], [8.719, 0.678, 11.846], [6.074, 1.486, 8.933], [7.073, 1.446, 6.046], [10.377, 5.223, 7.541], [4.625, 1.343, 8.244], [3.629, 8.592, 5.9], [8.891, 5.165, 9.834], [6.535, 8.962, 5.896], [9.963, 1.967, 6.318], [4.356, 5.309, 8.16], [8.588, 2.332, 14.956], [9.2, 5.596, 5.221], [3.476, 2.591, 11.59], [3.39, 10.267, 9.948], [1.986, 5.213, 16.202], [0.201, 10.192, 9.49], [1.372, 5.433, 5.268], [4.016, 4.548, 5.149], [2.956, 5.472, 7.361], [5.168, 4.098, 7.435], [2.117, 0.875, 7.765], [9.944, 1.415, 12.774], [3.246, 7.139, 5.328], [9.157, 5.873, 8.394], [9.162, 9.647, 11.699], [4.3, 7.44, 23.851], [1.085, 6.187, 19.658], [0.803, 10.255, 23.806], [6.202, 10.412, 19.75], [6.386, 6.934, 19.132], [0.802, 3.635, 22.316], [4.303, 8.886, 22.329], [9.459, 6.618, 18.308], [6.054, 5.05, 21.835], [5.889, 5.157, 19.711], [6.079, 1.433, 18.374], [4.923, 6.656, 16.702], [4.302, 3.634, 22.318], [0.851, 0.933, 19.727], [3.022, 10.331, 15.984], [6.054, 10.3, 21.845], [0.802, 5.0, 23.791], [7.8, 10.254, 23.806], [7.804, 5.001, 23.791], [2.552, 5.049, 21.835], [7.785, 4.14, 20.148], [9.508, 10.211, 14.853], [1.118, 9.953, 15.553], [7.8, 2.196, 23.847], [9.339, 3.807, 18.083], [7.8, 7.441, 23.85], [2.686, 8.488, 18.434], [6.051, 6.296, 23.421], [4.681, 7.719, 18.36], [4.3, 2.194, 23.849], [0.802, 8.888, 22.332], [9.741, 5.093, 19.597], [7.734, 2.566, 18.673], [2.553, 2.52, 22.034], [9.552, 7.774, 22.04], [7.802, 8.888, 22.33], [9.551, 10.3, 21.85], [4.989, 4.534, 16.27], [6.051, 7.773, 22.038], [2.551, 10.301, 21.847], [9.551, 6.295, 23.421], [9.55, 1.053, 23.43], [2.552, 6.296, 23.421], [8.983, 1.026, 18.034], [2.586, 4.801, 19.699], [0.802, 2.197, 23.846], [9.563, 0.104, 19.777], [6.051, 1.049, 23.428], [3.266, 5.161, 15.194], [0.745, 7.658, 18.295], [1.531, 8.764, 14.14], [5.595, 9.5, 17.934], [0.798, 3.77, 20.144], [7.863, 1.368, 20.27], [7.842, 9.295, 19.995], [9.551, 2.521, 22.036], [4.306, 10.252, 23.803], [6.253, 4.181, 17.94], [4.303, 5.0, 23.792], [4.307, 3.78, 20.222], [1.414, 6.664, 16.619], [6.364, 4.297, 14.96], [4.607, 0.744, 16.882], [9.553, 5.049, 21.834], [6.05, 2.521, 22.035], [7.801, 3.636, 22.317], [2.552, 7.775, 22.039], [3.311, 0.916, 18.518], [2.465, 10.114, 19.686], [2.552, 1.051, 23.429], [0.191, 9.315, 17.224], [0.802, 7.441, 23.85], [8.759, 4.972, 15.767], [7.31, 8.024, 11.784], [2.526, 4.48, 17.618], [3.666, 6.768, 12.011], [0.713, 1.518, 14.954], [4.418, 9.316, 20.241], [0.578, 8.962, 20.075], [1.385, 9.835, 11.882], [0.993, 2.276, 17.601], [0.833, 4.329, 15.436], [4.011, 6.204, 19.55], [4.543, 2.559, 16.023], [7.939, 9.402, 16.699], [3.875, 7.841, 14.329], [6.084, 0.338, 15.531], [6.411, 2.037, 14.291], [1.217, 3.366, 13.412]]}, "structure_after_r2SCAN": {"cell_angstrom": [10.5, 10.5, 29.0], "elements": "O Si Si O Si Si O O O O O O O O Si Si O Si O O Si O Si O O O O O O O O O Si Si Si Si O Si O O O O O O O O O Si Si Si O O Si O Si Si Si O O Si O Si O O O O O O O O Si O O O O Hf O Hf Hf O O Hf O O Hf O O O O O O O O O Hf O O O O Hf Hf O Hf Hf Hf O O Hf O Hf O O Hf Hf Hf O Hf O Hf Hf O Hf O O O O O O O O O O O O Hf O O Hf O O Hf Hf O O Ba Ba O O O O O Ba Ba O O O Ba Ba O Y Y", "tags": "00111101010010011110101010000111100000111001111110000100010111100000100121211221211121122222111212121221122221222221121211111112212111122221121211111111111111111", "positions_angstrom": [[3.792, 8.636, 7.536], [7.759, 6.128, 5.803], [9.376, 0.715, 8.864], [4.638, 9.559, 12.159], [10.079, 8.955, 8.414], [8.93, 4.742, 11.515], [2.529, 9.743, 5.607], [3.852, 5.198, 9.659], [0.84, 8.974, 7.41], [9.654, 7.453, 8.783], [9.82, 1.981, 7.938], [0.315, 0.647, 5.918], [8.457, 5.948, 12.451], [5.934, 2.507, 5.512], [5.158, 8.145, 8.277], [4.779, 9.792, 10.623], [7.219, 0.609, 12.468], [3.212, 1.066, 8.928], [3.086, 4.116, 11.863], [5.305, 6.587, 7.895], [9.426, 1.025, 14.166], [7.894, 6.068, 7.414], [4.008, 5.382, 11.266], [7.062, 10.428, 5.467], [6.252, 2.916, 9.639], [6.581, 5.103, 5.355], [7.075, 1.338, 7.665], [5.059, 8.904, 5.229], [7.426, 7.683, 5.394], [5.185, 8.364, 9.863], [5.095, 2.464, 11.883], [5.974, 0.272, 10.035], [6.241, 3.482, 11.153], [0.003, 4.905, 5.942], [1.467, 10.311, 6.692], [2.9, 5.617, 5.736], [6.392, 8.9, 7.534], [5.436, 4.038, 5.82], [2.542, 1.694, 12.523], [7.75, 3.538, 11.682], [8.851, 9.934, 7.935], [0.161, 3.307, 5.788], [8.515, 2.015, 5.616], [5.606, 4.954, 11.399], [10.321, 4.107, 12.025], [8.553, 1.22, 10.138], [3.008, 2.28, 9.99], [8.548, 0.44, 11.621], [6.07, 1.472, 8.933], [7.073, 1.446, 6.046], [10.377, 5.223, 7.541], [4.625, 1.343, 8.244], [3.629, 8.592, 5.9], [8.893, 5.174, 9.844], [6.535, 8.962, 5.896], [9.963, 1.967, 6.318], [4.356, 5.309, 8.16], [8.314, 2.047, 14.718], [9.2, 5.596, 5.221], [3.452, 2.546, 11.543], [3.352, 10.247, 9.899], [1.738, 4.893, 15.954], [0.113, 10.211, 9.432], [1.372, 5.433, 5.268], [4.016, 4.548, 5.149], [2.956, 5.472, 7.361], [5.168, 4.098, 7.435], [2.117, 0.875, 7.765], [9.743, 1.176, 12.534], [3.246, 7.139, 5.328], [9.157, 5.873, 8.394], [8.995, 9.422, 11.392], [4.056, 7.051, 23.489], [0.837, 5.815, 19.319], [0.558, 9.865, 23.444], [5.954, 10.037, 19.391], [6.144, 6.53, 18.737], [0.558, 3.245, 21.954], [4.058, 8.497, 21.967], [9.237, 6.224, 17.916], [5.81, 4.66, 21.473], [5.644, 4.763, 19.356], [5.888, 1.021, 17.958], [4.567, 6.246, 16.368], [4.057, 3.244, 21.956], [0.614, 0.537, 19.375], [2.674, 10.035, 15.732], [5.81, 9.91, 21.483], [0.557, 4.611, 23.429], [7.555, 9.865, 23.444], [7.56, 4.612, 23.429], [2.308, 4.659, 21.473], [7.535, 3.764, 19.784], [9.235, 9.97, 14.577], [0.762, 9.647, 15.299], [7.555, 1.807, 23.485], [9.085, 3.438, 17.74], [7.555, 7.052, 23.488], [2.438, 8.134, 18.095], [5.807, 5.907, 23.059], [4.415, 7.326, 18.051], [4.056, 1.805, 23.487], [0.558, 8.499, 21.97], [9.492, 4.716, 19.236], [7.497, 2.185, 18.31], [2.308, 2.13, 21.672], [9.308, 7.384, 21.678], [7.557, 8.498, 21.968], [9.306, 9.911, 21.488], [4.699, 4.142, 15.933], [5.807, 7.384, 21.676], [2.307, 9.911, 21.485], [9.307, 5.906, 23.059], [9.306, 0.664, 23.068], [2.307, 5.907, 23.059], [8.765, 0.666, 17.681], [2.354, 4.447, 19.383], [0.557, 1.807, 23.484], [9.326, -0.282, 19.412], [5.807, 0.66, 23.066], [2.882, 4.657, 14.798], [0.501, 7.296, 17.986], [1.212, 8.478, 13.896], [5.318, 9.1, 17.585], [0.56, 3.394, 19.771], [7.617, 0.989, 19.908], [7.589, 8.917, 19.584], [9.306, 2.132, 21.674], [4.061, 9.863, 23.441], [5.979, 3.793, 17.57], [4.058, 4.611, 23.43], [4.062, 3.396, 19.854], [1.3, 6.391, 16.305], [6.053, 3.938, 14.614], [4.349, 0.355, 16.562], [9.308, 4.659, 21.472], [5.806, 2.132, 21.673], [7.556, 3.246, 21.955], [2.308, 7.385, 21.677], [3.145, 0.563, 18.259], [2.242, 9.742, 19.348], [2.307, 0.662, 23.067], [-0.144, 8.946, 16.958], [0.557, 7.051, 23.488], [8.458, 4.679, 15.419], [7.125, 7.927, 11.931], [2.374, 4.152, 17.302], [3.676, 6.735, 11.953], [0.481, 1.25, 14.718], [4.187, 8.897, 19.886], [0.336, 8.575, 19.735], [1.296, 9.762, 11.751], [0.768, 1.959, 17.327], [0.49, 4.034, 15.35], [3.774, 5.852, 19.281], [4.308, 2.162, 15.703], [7.685, 9.028, 16.422], [3.61, 7.742, 14.255], [5.76, -0.151, 15.178], [6.149, 1.646, 14.044], [1.24, 3.301, 13.387]]}, "run_times": ["melt and quench of 2 cells with the learned potential PET-MAD, 64 runs (161 atoms): 1,936 to 6,638 s each on 4 vCPUs (AMD EPYC, Intel Xeon).", "r²SCAN relaxation, 128 runs (161 atoms): 107 to 960 s each on 16 vCPUs (AMD EPYC, Intel Xeon).", "HSE06 single point, 4 runs (161 atoms): 423 to 945 s each on 16 vCPUs (AMD EPYC, Intel Xeon)."]}